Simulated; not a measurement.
{"formula": "BaAl4Se7", "space_group": "Pc", "property": "the gap and the moments in HISS, a hybrid with two range separations", "method": {"name": "a middle-range hybrid, starting from the crystal as relaxed in r²SCAN+rVV10", "program": "dft", "run_in": "HISS", "in_general": "HISS has exact exchange only at middle range (Lucero et al., 2012). Spin–orbit coupling and zero-point motion are left out. Allowing for those, in our tests it usually beat HSE06 in main-group semiconductors above 1.5 eV (tetrahedral ones mostly within 0.3), copper and silver halides, and wide-gap ionic crystals, though there it stays too narrow. Narrower gaps were too wide, and transition-metal oxides' by up to 3 eV. The DFT code gives the levels and the moments, and our own scripts find the band edges among them.", "caveats": ["The authors of HISS fitted its three parameters partly to the band gaps of a small set of solids, and this crystal may have been among them."]}, "notes": ["The DFT code calculated the crystal as relaxed in r²SCAN+rVV10, with no atom moved, in HISS, which has exact exchange only at middle range, on PBE: at most 36%, where two electrons are 0.8 Å apart, and none where they meet or are far apart."], "values": {"band_gap_by_HISS_in_eV": 3.74, "excess_of_the_least_direct_gap_over_the_band_gap_by_HISS_in_eV": 0}, "structure": {"cell": {"a": 7.652, "b": 6.523, "c": 14.704, "beta": 121.17}, "sites": [["Ba", "2a", 0, 0.1444, 0], ["Al", "2a", 0.0739, 0.3452, 0.3184], ["Al", "2a", 0.3296, 0.1345, 0.8209], ["Al", "2a", 0.559, 0.338, 0.3051], ["Al", "2a", 0.5652, 0.4882, 0.0445], ["Se", "2a", 0.0025, -0.0003, 0.2673], ["Se", "2a", 0.2393, 0.394, 0.5025], ["Se", "2a", 0.2402, 0.4791, 0.739], ["Se", "2a", 0.4703, 0.0125, 0.2253], ["Se", "2a", 0.5596, 0.1358, 0.0061], ["Se", "2a", 0.7481, 0.4745, 0.7401], ["Se", "2a", 0.7788, 0.3522, 0.4913]], "relaxed_in": "r²SCAN+rVV10", "starting_structure": "a measured one from the Crystallography Open Database"}, "notes_on_the_results": {"notes": ["Band gap (HISS): 3.74 eV, direct, at the zone-boundary point k = (0, 0.5, 0). r²SCAN+rVV10's own gap is 2.89 eV, and direct. Here k is in the reciprocal axes of the conventional cell."]}, "run_times": {"this_calculation": ["HISS single point with band energies (24 atoms, 18 k-points, bands at 7 k-points): 4.3 min on 32 vCPUs (AMD EPYC)."]}}